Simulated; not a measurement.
{"formula": "ZrIr3", "space_group": "Pm-3m", "property": "surface energy and work function", "of": {"face": "(1 0 0)", "termination": "half a plane of Ir, with ZrIr at 1.98 Å beneath it as cut"}, "method": {"name": "r²SCAN on a slab", "program": "dft", "known_error": "In our r²SCAN tests, work functions were 0.2 eV too low on average and up to 0.7 (37 faces of 16 crystals), and five elements' mean surface energies within 21% of measurement; compounds' are untested."}, "notes": ["The surface stress is rough: in our test on one face of a metal, it went from 0.8 to 1.9 N/m with the mesh and the thickness.", "The cut leaves half of one plane on each side, and a face that ends in a whole plane can have very different values.", "The cut breaks 38.4 Ir–Ir (2.80 Å) and 25.6 Zr–Ir (2.80 Å) bonds per nm², for the two new faces together.", "The slab is bare and stoichiometric. A learned potential (PET-OMat) chose its cut and starting positions, from which r²SCAN relaxed it. A reconstruction may have been missed, and no other thickness was tried.", "The values leave out spin–orbit coupling."], "structure": {"cell": {"a": 3.955}, "sites": [["Zr", "1a", 0, 0, 0], ["Ir", "3c", 0, 0.5, 0.5]], "relaxed_in": "r²SCAN", "starting_structure": "a measured one from the Crystallography Open Database", "slab": {"atoms": 32, "thickness_A": 15.8, "surface_cell": {"a": 5.59, "b": 5.59, "gamma": 90.0}}}, "values": {"surface_energy_J_per_m2": 3.0, "work_function_eV": 4.54, "tensile_surface_stress_averaged_over_directions_N_per_m": 1.5, "outer_atoms_move_out_from_slab_middle_A": {"Ir": -0.25}}, "ground_state": {"method": "r²SCAN", "program": "dft", "energy_above_hull_meV_per_atom": 0, "magnetic_order": "none"}, "notes_on_the_results": {"notes": ["Another cut of this face gives 3.09 J/m², as the mean of its two sides."]}, "run_times": {"this_property": ["The learned potential PET-OMat, first guess at the structure, which DFT may not use (4 atoms): 9 s on 4 vCPUs (AMD EPYC).", "The learned potential PET-OMat, screening and relaxations of candidate slabs, 3 runs (at most 112 atoms): from 24 s (1 face) to 61 s (8 faces) on 16 vCPUs (AMD EPYC), summing to 1.9 min.", "r²SCAN relaxation in a fixed cell, 5 runs (cell with vacuum): from 16 s (28 atoms, 49 k-points, 5 steps) to 72 s (48 atoms, 35 k-points, 5 steps) on 16 vCPUs (AMD EPYC), summing to 3.2 min.", "r²SCAN single point, 4 runs (cell with vacuum): from 20 s (28 atoms, 100 k-points) to 72 s (48 atoms, 70 k-points) on 16 vCPUs (AMD EPYC), summing to 2.9 min.", "r²SCAN single point, 6 runs: from 10 s (4 atoms, 3,332 k-points) to 60 s (8 atoms, 1,680 k-points) on 4 vCPUs (AMD EPYC), summing to 3.0 min.", "Together these used 2.3 vCPU-hours.", "These runs were for 5 cuts of its faces together."]}}